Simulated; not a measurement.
{"formula": "Pd3CuBe2", "space_group": "P4/mmm", "property": "Bader charges", "method": {"name": "r²SCAN, with Bader's analysis of the density", "program": "our DFT code", "known_error": "In our tests on over 100 crystals, our DFT code's and VASP's mean charges of an element differed by 0.01 e in the median, and by about 0.3 e at most, in perchlorates, where our DFT code's match a calculation with all the electrons."}, "notes": ["Sites are numbered by element in the order of the structure's list, and are given only where an element's atoms differ by 0.05 e or more.", "A Bader charge is not an oxidation state: in a salt it's usually smaller, and in an alloy it also counts how the atoms share the space.", "Our own script averages the atoms' charges, and gives any maximum of the density on a bond between two like atoms of a non-metal or metalloid to those atoms.", "Electrons between the atoms, as in an electride, count as an atom's unless the density has a maximum there."], "structure": {"cell": {"a": 2.793, "c": 9.085}, "sites": [["Pd", "1a", 0, 0, 0], ["Pd", "2g", 0, 0, 0.3084], ["Cu", "1d", 0.5, 0.5, 0.5], ["Be", "2h", 0.5, 0.5, 0.1618]], "relaxed_in": "r²SCAN", "starting_structure": "a calculated one from the Open Quantum Materials Database"}, "values": {"mean_charges_e": {"Pd": -1.09, "Cu": 0.2, "Be": 1.54}, "charges_of_unlike_sites_e": {"Pd1": -1.32, "Pd2": -0.98}, "mean_basin_volumes_Å3": {"Pd": 18.3, "Cu": 11.3, "Be": 2.4}}, "ground_state": {"method": "r²SCAN", "program": "our DFT code", "energy_above_hull_meV_per_atom": 0, "magnetic_order": "none"}, "run_times": {"this_property": ["Our DFT code, r²SCAN single point with Bader charges (6 atoms, 1,296 k-points): 20 s on 4 vCPUs (Intel Xeon)."]}}